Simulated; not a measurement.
{"material": "amorphous SiO₂/largely crystalline HfO₂ with an oxide layer of 75% P and 25% Ta", "family": "dipole layers between amorphous silica and largely crystalline hafnia", "design": {"dopant": "Ta", "codopant": "P", "share": 75}, "added_cations_1e14_per_cm2": {"P": 5.44, "Ta": 1.81}, "method": "Learned potentials made this structure. NEP89 quenched the two films, and PET-MAD relaxed them, and then, with every mass set to 25 u, melted the middle of the stack at 5000 K, held it at 3200 K for 4.5 ps, cooled it to 1400 K in 9 ps and then to 100 K, and relaxed it. r²SCAN at 500 eV (PAW, Γ point, dipole correction) then relaxed it for up to 12 steps, towards 0.12 eV/Å. Atoms tagged 0 stayed where the potentials put them, and those tagged 2 moved as one body. The undoped stacks' and crystalline oxides' values were calculated beforehand in the DFT code, with the same PAW files. A threshold shift is the vacuum step of a blank, which is the same stack with a layer of HfO₂, less this stack's. In trials with P alone, no chain of bonds joined the silica to the hafnia in 3 of 16 cells. The shift of such a cell is that of two separate faces with the oxide between them, and not of a bonded gate stack.", "check_against_measurements": "This method missed its check: for six elements, differences between mean shifts were 0.32 V off, where 0.25 was allowed and predicting no change gives 0.44. That supports a large change's direction, and not its size. The other quantities are unchecked.", "limits": "There is no silicon channel, gate metal or fixed charge, and the layer was put at the interface by hand. The potentials have no explicit long-range electrostatics. PET-MAD's energies favour large dipoles more than r²SCAN's do, so it probably exaggerates differences between layers. The slab's free faces can set its gap. The melt's height is fixed by an assumed volume for each oxide, which the added thickness mostly repeats.", "note": "This is one small glass. Its step scatters from glass to glass by 0.6 to 1.2 V, depending on the layer, so only the mean of many is a prediction. A state's shares are as the DFT code divides it among the atoms, and another division would give other shares.", "zero_of_the_shifts": "The blank only adds HfO₂ to HfO₂, which should shift nothing, yet its vacuum step lies 0.26 ± 0.05 V from that of the stack with no layer, for an unknown cause. So the zero of these shifts is unsure by about that much, and those from the blank were mostly more negative than the measured ones.", "r2SCAN": {"vacuum_step_hafnia_less_silica_eV": -0.886, "slab_gap_eV": 2.993, "highest_filled_state_shares": {"O": 0.95, "Si": 0.0, "Hf": 0.01, "P": 0.04, "Ta": 0.0}, "lowest_empty_state_shares": {"O": 0.37, "Si": 0.05, "Hf": 0.01, "P": 0.0, "Ta": 0.57}, "threshold_shift_V": -0.112, "largest_force_left_eV_per_angstrom": 0.11, "dopants": {"P": {"effective_coordination_number": 3.88, "oxygen_bond_angstrom": 1.538, "share_of_its_oxygens_on_Si": 0.09, "share_of_its_oxygens_on_Hf": 0.7}, "Ta": {"effective_coordination_number": 4.21, "oxygen_bond_angstrom": 1.875, "share_of_its_oxygens_on_Si": 0.25, "share_of_its_oxygens_on_Hf": 0.38}}, "Si_O_Si_bridges": 46, "oxygens_on_one_Si": 4, "O_O_bonds": 0}, "structure_from_the_learned_potentials": {"cell_angstrom": [10.5, 10.5, 30.0], "elements": "O O Si Si Si Si O Si O O O Si O O O O O O O O Si Si Si Si O O O O O O O Si O O O O O O Si O Si O O O Si Si Si Si O O Si Si Si O O O Si O O O O O O Si Si Si O O O O O O Hf O O O Hf O Hf O O Hf Hf O Hf O O O O Hf O Hf Hf O O O O O O O O O O O O O O O O Hf O O Hf Hf O Hf O O O O Hf Hf Hf O Hf Hf Hf Hf O O O O O O Hf O O O O Hf Hf O O Hf O P O O O O O O P O O O O O O O O Ta P P O P P O O Ta O O", "tags": "0100001111100111010100100100001000100110110110111110111110110001001100001121112222212221222111221122212121111112122221121212122112112221121121211111111111111111111111111111", "positions_angstrom": [[1.488, 1.186, 6.817], [3.879, 1.413, 9.976], [5.208, 3.607, 6.162], [2.001, 6.512, 8.382], [0.108, 1.765, 7.512], [2.524, 10.424, 6.592], [0.166, 3.729, 10.968], [8.142, 0.974, 11.718], [3.283, 3.738, 11.095], [4.709, 10.431, 12.331], [7.247, 2.252, 12.016], [10.142, 4.735, 7.812], [2.964, 9.984, 8.11], [9.557, 9.018, 10.206], [4.599, 9.415, 10.02], [7.708, 10.173, 12.59], [0.076, 7.246, 5.018], [8.609, 7.759, 12.453], [6.92, 10.474, 6.03], [5.78, 8.179, 12.472], [5.449, 0.636, 6.364], [6.545, 5.991, 6.303], [4.428, 4.808, 11.513], [3.738, 6.014, 6.026], [5.057, 3.62, 7.778], [6.608, 3.708, 9.76], [7.717, 6.801, 5.547], [5.443, 2.107, 5.685], [2.614, 6.814, 5.194], [1.752, 9.341, 5.66], [2.194, 7.157, 9.826], [5.653, 4.68, 8.841], [9.348, 0.839, 7.003], [1.266, 7.563, 7.386], [7.105, 8.59, 10.518], [9.539, 5.99, 6.991], [3.376, 6.123, 7.611], [3.294, 8.161, 11.924], [9.548, 4.84, 10.583], [9.103, 8.836, 6.133], [4.625, 8.999, 11.599], [0.149, 1.748, 9.139], [10.342, 3.314, 7.032], [9.706, 1.362, 11.698], [7.01, 3.682, 11.338], [9.23, 7.217, 5.947], [3.176, 2.136, 11.259], [7.289, 8.66, 12.142], [4.768, 5.454, 10.025], [9.14, 4.503, 9.052], [0.251, 2.117, 10.732], [4.172, 0.146, 8.989], [1.962, 7.478, 11.374], [8.288, 4.643, 11.555], [9.968, 6.402, 10.645], [0.723, 8.373, 11.852], [9.783, 7.864, 11.32], [7.96, 9.428, 8.227], [1.673, 1.609, 11.254], [7.837, 0.599, 10.158], [6.523, 4.466, 5.736], [3.907, 4.44, 5.598], [3.986, 0.092, 5.844], [8.112, 9.575, 9.753], [1.427, 7.761, 5.77], [8.323, 10.082, 6.801], [5.769, 4.239, 12.164], [3.963, 5.629, 12.864], [5.176, 6.732, 5.836], [1.083, 5.178, 8.422], [6.45, 5.825, 7.954], [5.37, 0.556, 7.983], [7.761, 2.072, 20.834], [4.143, 5.676, 19.271], [7.54, 4.287, 23.16], [6.6, 7.196, 17.005], [2.427, 9.242, 15.601], [7.6, 3.764, 19.582], [7.54, 8.068, 24.539], [0.545, 6.821, 22.957], [4.04, 4.293, 23.169], [5.79, 5.403, 23.443], [4.038, 8.071, 24.544], [9.302, 5.707, 21.187], [5.79, 0.159, 23.451], [0.54, 4.292, 23.169], [9.29, 1.522, 24.932], [0.447, 4.115, 18.082], [2.289, 1.527, 24.939], [4.04, 2.823, 24.563], [5.79, 1.524, 24.929], [0.443, 7.181, 20.994], [7.412, 7.311, 20.927], [4.353, 2.909, 19.145], [2.29, 9.219, 24.976], [2.29, 3.971, 24.982], [6.945, 9.093, 19.57], [0.468, 10.291, 19.536], [9.286, 3.967, 24.981], [0.543, 9.546, 23.159], [4.032, 1.574, 22.976], [5.785, 5.788, 21.282], [2.288, 6.776, 24.922], [4.548, 10.392, 19.616], [7.538, 1.569, 22.974], [0.304, 6.481, 19.082], [2.595, 2.892, 16.86], [5.781, 2.861, 21.201], [5.422, 8.39, 21.153], [5.607, 4.268, 19.68], [9.787, 2.968, 20.414], [4.028, 6.822, 22.958], [9.005, 9.95, 19.191], [0.542, 8.069, 24.544], [5.792, 9.215, 24.971], [2.29, 0.165, 23.457], [7.54, 9.542, 23.153], [2.458, 0.299, 21.211], [9.19, 8.296, 20.73], [4.038, 9.546, 23.159], [2.464, 9.684, 19.325], [0.54, 2.822, 24.564], [3.873, 1.951, 20.79], [9.291, 6.772, 24.911], [0.708, 1.563, 20.827], [9.29, 5.403, 23.443], [2.29, 5.409, 23.448], [3.777, 6.894, 20.774], [7.759, 0.994, 19.268], [5.793, 3.969, 24.982], [6.01, 5.003, 17.669], [2.213, 2.863, 21.21], [5.788, 6.775, 24.91], [0.542, 1.574, 22.976], [7.54, 2.82, 24.56], [2.144, 5.842, 21.349], [9.289, 0.57, 21.336], [9.289, 9.212, 24.969], [2.091, 8.286, 20.724], [9.395, 4.64, 19.34], [9.291, 0.159, 23.452], [3.983, 8.292, 16.281], [7.538, 6.816, 22.955], [4.513, 6.885, 17.515], [3.874, 8.087, 18.998], [10.037, 0.516, 16.091], [2.763, 0.259, 17.108], [0.507, 6.412, 16.648], [2.108, 7.509, 14.501], [2.088, 1.547, 18.976], [3.054, 10.462, 14.169], [5.319, 1.073, 14.568], [2.038, 1.584, 17.44], [8.544, 5.31, 17.358], [0.489, 9.861, 15.682], [9.178, 0.117, 17.284], [3.709, 1.988, 12.804], [6.132, 0.282, 21.334], [9.477, 8.166, 17.887], [7.462, 6.343, 19.209], [3.126, 5.626, 16.661], [1.576, 4.623, 16.695], [4.279, 0.749, 13.611], [0.275, 7.416, 17.788], [1.566, 6.071, 12.167], [5.726, 9.698, 20.33], [7.226, 5.973, 17.672], [9.415, 1.265, 15.007], [1.396, 4.535, 14.774], [2.357, 5.87, 13.819], [0.598, 1.562, 16.881], [1.504, 8.363, 17.815]]}, "structure_after_r2SCAN": {"cell_angstrom": [10.5, 10.5, 30.0], "elements": "O O Si Si Si Si O Si O O O Si O O O O O O O O Si Si Si Si O O O O O O O Si O O O O O O Si O Si O O O Si Si Si Si O O Si Si Si O O O Si O O O O O O Si Si Si O O O O O O Hf O O O Hf O Hf O O Hf Hf O Hf O O O O Hf O Hf Hf O O O O O O O O O O O O O O O O Hf O O Hf Hf O Hf O O O O Hf Hf Hf O Hf Hf Hf Hf O O O O O O Hf O O O O Hf Hf O O Hf O P O O O O O O P O O O O O O O O Ta P P O P P O O Ta O O", "tags": "0100001111100111010100100100001000100110110110111110111110110001001100001121112222212221222111221122212121111112122221121212122112112221121121211111111111111111111111111111", "positions_angstrom": [[1.488, 1.186, 6.817], [3.901, 1.423, 9.976], [5.208, 3.607, 6.162], [2.001, 6.512, 8.382], [0.108, 1.765, 7.512], [2.524, 10.424, 6.592], [0.151, 3.676, 10.982], [8.196, 0.928, 11.712], [3.279, 3.741, 11.14], [4.864, 10.49, 12.272], [7.339, 2.229, 11.977], [10.142, 4.735, 7.812], [2.964, 9.984, 8.11], [9.54, 8.899, 10.163], [4.606, 9.418, 10.006], [7.757, 10.137, 12.592], [0.076, 7.246, 5.018], [8.594, 7.708, 12.438], [6.92, 10.474, 6.03], [5.772, 8.186, 12.487], [5.449, 0.636, 6.364], [6.545, 5.991, 6.303], [4.466, 4.787, 11.478], [3.738, 6.014, 6.026], [5.057, 3.62, 7.778], [6.622, 3.698, 9.735], [7.717, 6.801, 5.547], [5.443, 2.107, 5.685], [2.614, 6.814, 5.194], [1.752, 9.341, 5.66], [2.189, 7.116, 9.861], [5.653, 4.68, 8.841], [9.348, 0.839, 7.003], [1.266, 7.563, 7.386], [7.082, 8.587, 10.528], [9.539, 5.99, 6.991], [3.376, 6.123, 7.611], [3.277, 8.274, 11.922], [9.56, 4.806, 10.6], [9.103, 8.836, 6.133], [4.652, 9.042, 11.594], [0.152, 1.729, 9.136], [10.342, 3.314, 7.032], [9.766, 1.273, 11.704], [7.031, 3.642, 11.311], [9.23, 7.217, 5.947], [3.2, 2.126, 11.277], [7.29, 8.635, 12.152], [4.777, 5.445, 10.008], [9.15, 4.514, 9.06], [0.275, 2.071, 10.734], [4.172, 0.146, 8.989], [1.967, 7.511, 11.408], [8.267, 4.651, 11.537], [10.047, 6.34, 10.716], [0.706, 8.398, 11.844], [9.791, 7.812, 11.334], [7.96, 9.428, 8.227], [1.706, 1.588, 11.235], [7.89, 0.556, 10.158], [6.523, 4.466, 5.736], [3.907, 4.44, 5.598], [3.986, 0.092, 5.844], [8.119, 9.528, 9.75], [1.427, 7.761, 5.77], [8.323, 10.082, 6.801], [5.749, 4.106, 12.129], [4.157, 5.768, 12.743], [5.176, 6.732, 5.836], [1.083, 5.178, 8.422], [6.45, 5.825, 7.954], [5.37, 0.556, 7.983], [8.738, 2.219, 21.174], [5.165, 5.895, 19.673], [8.515, 4.478, 23.499], [7.515, 7.35, 17.368], [3.192, 9.244, 15.921], [8.55, 3.879, 19.894], [8.516, 8.259, 24.878], [1.52, 7.012, 23.297], [5.015, 4.484, 23.509], [6.766, 5.594, 23.782], [5.014, 8.262, 24.884], [10.246, 5.881, 21.522], [6.766, 0.35, 23.791], [1.516, 4.483, 23.508], [10.265, 1.713, 25.271], [1.347, 4.216, 18.416], [3.264, 1.718, 25.278], [5.015, 3.014, 24.902], [6.766, 1.715, 25.268], [1.398, 7.334, 21.324], [8.371, 7.45, 21.265], [5.266, 3.126, 19.51], [3.266, 9.41, 25.315], [3.265, 4.162, 25.321], [7.876, 9.229, 19.889], [1.386, 10.438, 19.807], [10.262, 4.158, 25.32], [1.518, 9.737, 23.498], [5.008, 1.764, 23.315], [6.803, 5.958, 21.642], [3.264, 6.967, 25.262], [5.503, 10.572, 19.954], [8.514, 1.76, 23.313], [1.262, 6.604, 19.412], [3.399, 2.922, 17.039], [6.747, 3.025, 21.55], [6.357, 8.571, 21.493], [6.576, 4.434, 20.041], [10.739, 3.15, 20.771], [5.003, 7.013, 23.298], [9.935, 10.07, 19.48], [1.517, 8.26, 24.883], [6.768, 9.406, 25.31], [3.266, 0.356, 23.796], [8.516, 9.733, 23.492], [3.397, 0.465, 21.516], [10.15, 8.453, 21.05], [5.014, 9.737, 23.498], [3.395, 9.86, 19.621], [1.515, 3.013, 24.903], [4.846, 2.108, 21.128], [10.267, 6.963, 25.25], [1.662, 1.738, 21.153], [10.265, 5.594, 23.782], [3.265, 5.6, 23.787], [4.717, 7.113, 21.12], [8.728, 1.13, 19.626], [6.768, 4.16, 25.321], [6.935, 5.147, 18.01], [3.173, 3.016, 21.513], [6.764, 6.966, 25.249], [1.517, 1.765, 23.316], [8.515, 3.011, 24.899], [3.115, 6.032, 21.687], [10.278, 0.75, 21.692], [10.264, 9.403, 25.308], [3.017, 8.456, 21.009], [10.306, 4.796, 19.669], [10.267, 0.35, 23.791], [4.767, 8.237, 16.49], [8.514, 7.006, 23.294], [5.42, 7.009, 17.855], [4.814, 8.284, 19.279], [10.851, 0.566, 16.395], [3.604, 0.318, 17.37], [1.4, 6.527, 16.956], [2.755, 7.635, 14.68], [3.021, 1.668, 19.236], [3.618, 10.465, 14.407], [5.726, 1.373, 14.277], [2.878, 1.647, 17.704], [9.457, 5.454, 17.654], [1.268, 9.873, 16.034], [9.924, 0.185, 17.539], [3.705, 1.939, 12.823], [7.108, 0.44, 21.66], [10.414, 8.275, 18.227], [8.435, 6.458, 19.541], [3.974, 5.654, 17.28], [2.453, 4.714, 17.025], [4.573, 0.847, 13.574], [1.204, 7.518, 18.11], [1.64, 6.182, 12.352], [6.678, 9.862, 20.657], [8.15, 6.114, 18.001], [10.32, 1.333, 15.276], [2.206, 4.697, 15.081], [2.698, 6.038, 13.872], [1.404, 1.571, 17.255], [2.437, 8.463, 18.108]]}, "run_times": ["melt and quench of 2 cells with the learned potential PET-MAD, 64 runs (172 atoms): 2,113 to 5,304 s each on 4 vCPUs (AMD EPYC, Intel Xeon).", "r²SCAN relaxation, 128 runs (172 atoms): 117 to 1,075 s each on 16 vCPUs (AMD EPYC, Intel Xeon).", "HSE06 single point, 4 runs (172 atoms): 440 to 732 s each on 16 vCPUs (AMD EPYC, Intel Xeon)."]}